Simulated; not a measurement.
{"formula": "ScZrAu2Ga2", "space_group": "P-6m2", "property": "surface energy and work function", "of": {"face": "(1 0 -1 0)", "terminations": ["2 Ga, with ScZr at 1.26 Å beneath it as cut", "2 Au, with ScZr at 1.26 Å beneath it as cut"]}, "method": {"name": "r²SCAN on a slab", "program": "dft", "known_error": "In our r²SCAN tests, work functions were 0.2 eV too low on average and up to 0.7 (37 faces of 16 crystals), and five elements' mean surface energies within 21% of measurement; compounds' are untested."}, "notes": ["The surface stress is rough: in our test on one face of a metal, it went from 0.8 to 1.9 N/m with the mesh and the thickness.", "The slab's two sides differ, so its energy and stress are their means, and any pair of numbers is in the order of the terminations.", "The slab is bare and stoichiometric. A learned potential (PET-OMat) chose its cut and starting positions, from which r²SCAN relaxed it, with its middle held. A reconstruction may have been missed, and no other thickness was tried.", "The values leave out spin–orbit coupling."], "values": {"mean_surface_energy_J_per_m2": 1.89, "work_function_eV": [4.86, 4.86], "mean_tensile_surface_stress_averaged_over_directions_N_per_m": 2.6, "outer_atoms_move_out_from_slab_middle_A": [{"Ga": 0.02}, {"Au": -0.04}]}, "structure": {"cell": {"a": 4.368, "c": 6.674}, "sites": [["Sc", "1a", 0, 0, 0], ["Zr", "1b", 0, 0, 0.5], ["Au", "2h", "1/3", "2/3", 0.2239], ["Ga", "2i", "2/3", "1/3", 0.2874]], "relaxed_in": "r²SCAN", "starting_structure": "a calculated one from the Open Quantum Materials Database", "slab": {"atoms": 24, "thickness_A": 15.1, "surface_cell": {"a": 4.37, "b": 6.67, "gamma": 90.0}}}, "ground_state": {"method": "r²SCAN", "program": "dft", "energy_above_hull_meV_per_atom": 22, "magnetic_order": "none"}, "notes_on_the_results": {"notes": ["The cut breaks 13.7 Au–Ga (2.56 Å), 6.9 Sc–Au (2.93 Å), 6.9 Sc–Ga (3.17 Å), 6.9 Zr–Au (3.12 Å) and 6.9 Zr–Ga (2.89 Å) bonds per nm², for the two new faces together.", "Another cut of this face gives 1.77 J/m², as the mean of its two sides."]}, "run_times": {"this_property": ["The learned potential PET-OMat, first guess at the structure, which DFT may not use (6 atoms): 9 s on 4 vCPUs (AMD EPYC).", "The learned potential PET-OMat, screening and relaxations of candidate slabs, 3 runs (at most 112 atoms): from 45 s (1 face) to 3.8 min (12 faces) on 16 vCPUs, summing to 5.8 min.", "r²SCAN relaxation in a fixed cell, 6 runs (cell with vacuum): from 10 s (12 atoms, 81 k-points, 4 steps) to 7.2 min (60 atoms, 25 k-points, 6 steps) on 16 vCPUs (Intel Xeon), summing to 15 min.", "r²SCAN single point, 4 runs: from 32 s (6 atoms, 1,690 k-points) to 2.6 min (6 atoms, 1,820 k-points) on 4 vCPUs (Intel Xeon), summing to 5.6 min.", "r²SCAN single point, 8 runs: from 45 s (24 atoms, 104 k-points, cell with vacuum) to 4.2 min (60 atoms, 49 k-points, cell with vacuum) on 16 vCPUs (Intel Xeon), summing to 14 min.", "Together these used 9.7 vCPU-hours.", "These runs were for 6 cuts of its faces together."]}}